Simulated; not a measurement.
{"formula": "Ba3NiTa2O9", "space_group": "P-3m1", "property": "the electronic and static permittivities, Born charges and optical vibrations at Γ", "method": {"name": "the dielectric response, starting from the crystal as relaxed in r²SCAN+D4", "program": "our DFT code", "run_in": "r²SCAN+D4, with HSE06's ε∞", "by_quantity": ["birefringence: HSE06, on the structure from r²SCAN+D4, of the electrons alone, at long wavelengths; in size", "electronic permittivity: HSE06, on the structure from r²SCAN+D4", "refractive index: HSE06, on the structure from r²SCAN+D4, of the electrons alone, at long wavelengths"], "in_general": "Perturbation theory gives the electronic permittivity and, except in most magnets, the Born charges. Where it can't take the ground state's functional, another stands in. Harmonic vibrations give the ions' part. Against measurements, r²SCAN's electronic permittivity was typically 5% off (HSE06's 2%), at worst 31% high or 66% low, and the top frequency 3%. Across 120 crystals, r²SCAN's static permittivity was typically 4% off below 20, and 21% above. Our DFT code gives the electrons' response and force constants. A repeat uses VASP. Our own scripts take slopes where runs give only forces or Berry phases, impose symmetry and sum rules, find the modes, and apply Gonze and Lee's formulas."}, "values": {"electronic_permittivity": "4.35 (in HSE06, on the structure from r²SCAN+D4)", "static_permittivity": 24.8, "refractive_index": "2.086 (in HSE06, on the structure from r²SCAN+D4)", "birefringence": "0.014 (in HSE06, on the structure from r²SCAN+D4)", "lowest_optical_vibration_at_Γ_in_cm⁻¹": "100 (in r²SCAN+D4)", "highest_vibration_at_Γ_without_the_longitudinal_shift_in_cm⁻¹": "815 (in r²SCAN+D4)", "highest_vibration_at_Γ_with_the_longitudinal_shift_in_cm⁻¹": 815}, "structure": {"cell": {"a": 5.746, "c": 7.07}, "sites": [["Ba", "1a", 0, 0, 0], ["Ba", "2d", "1/3", "2/3", 0.3389], ["Ni", "1b", 0, 0, 0.5], ["Ta", "2d", "1/3", "2/3", 0.823], ["O", "3e", 0.5, 0, 0], ["O", "6i", 0.171, 0.829, 0.6744]], "relaxed_in": "r²SCAN+D4", "starting_structure": "a measured one from the Crystallography Open Database"}, "notes_on_the_results": {"notes": ["Our DFT code calculated the vibrations at Γ and the Born charges in r²SCAN+D4, from the forces and the Berry phases with atoms moved, for the relaxed crystal, in its magnetic order and averaged over that order's domains. Perturbation theory here doesn't take that functional with spin, so the electronic permittivity is HSE06's, on the same structure. The field's k-mesh was a little too coarse. So the response is corrected by half of the change that PBEsol+U shows from that mesh to a converged one, since HSE06's electronic permittivity changed by about that share in our tests. Uncorrected, its mean is 4.30. In our tests HSE06's electronic permittivity was 5% below the measured one in MnO, and 7 to 25% below PBEsol+U's in four oxides.", "Electronic permittivity ε∞, with the ions held: 4.37 in the plane of a and b and 4.31 along c, with a mean of 4.35. Well below the gap and above the vibrations, the mean gives a refractive index of 2.086, and the birefringence is 0.014, with the lower index for a field along c.", "Born charges in e, as means over directions: Ba1 +2.78 (principal values +2.43, +2.96 and +2.96), Ba2 +2.81, Ni +2.43, Ta +6.76, O1 −3.00 (principal values −5.20, −1.92 and −1.87), O2 −2.56 (principal values −3.92, −1.89 and −1.87).", "Static permittivity, with the ions free and the cell held: 26.4 in the plane of a and b and 21.7 along c, with a mean of 24.8. Of the 20.5 that the ions add to the mean, 6.35 comes from the vibration at 240 cm⁻¹ (kinetic energy 62% O and 36% Ni), 4.03 from that at 225 cm⁻¹ (44% O, 28% Ni and 26% Ta) and 2.89 from that at 284 cm⁻¹ (69% O and 27% Ta). The lowest vibration that adds 0.1 or more is at 100 cm⁻¹ (90% Ba), and adds 0.13. The polar vibrations' mean frequency, weighted by what each adds and taken over inverse squares, is 205 cm⁻¹.", "Optical vibrations at Γ, without the longitudinal shift, run from 100 to 815 cm⁻¹, and number 42. The lowest one's kinetic energy is 90% Ba, and the highest one's 100% O. With the field that a long polar wave brings, the highest frequency in any direction is 815 cm⁻¹.", "For comparison, the crystal was relaxed again and calculated wholly in PBEsol, with a U of 6.2 eV on Ni, without dispersion forces. Its volume there is 0.7% smaller. That gives a mean electronic permittivity of 4.96 and a static one of 27.7, with the lowest vibration at 95 cm⁻¹."], "on_the_method": {"caveats": ["Our DFT code calculated the vibrations at Γ and the Born charges in r²SCAN+D4, from the forces and the Berry phases with atoms moved, for the relaxed crystal, in its magnetic order and averaged over that order's domains. Perturbation theory here doesn't take that functional with spin, so the electronic permittivity is HSE06's, on the same structure. The field's k-mesh was a little too coarse. So the response is corrected by half of the change that PBEsol+U shows from that mesh to a converged one, since HSE06's electronic permittivity changed by about that share in our tests. Uncorrected, its mean is 4.30. In our tests HSE06's electronic permittivity was 5% below the measured one in MnO, and 7 to 25% below PBEsol+U's in four oxides."]}}, "run_times": {"this_calculation": ["Our DFT code, r²SCAN+D4 finite-difference Γ-point phonons with their ground state (30 atoms, 24 k-points, spin-polarised): 24 min on 16 vCPUs (AMD EPYC).", "Our DFT code, r²SCAN+D4 single point with Berry-phase polarisation, 28 runs (30 atoms, 48 k-points, spin-polarised): 66 s to 5.4 min each on 16 vCPUs, summing to 59 min.", "Our DFT code, HSE06 single point (30 atoms, 8 k-points, spin-polarised): 21 s on 16 vCPUs (AMD EPYC).", "Our DFT code, HSE06 DFPT permittivity and Born charges with their ground state (30 atoms, 8 k-points, spin-polarised): 18 min on 32 vCPUs (Intel Xeon).", "Our DFT code, PBEsol+U single point (30 atoms, 24 k-points, spin-polarised): 29 s on 4 vCPUs (Intel Xeon).", "Our DFT code, PBEsol+U single point, 2 runs (30 atoms, 96 k-points, spin-polarised): 16 s each on 16 vCPUs (AMD EPYC).", "Our DFT code, PBEsol+U single point with band energies, 6 runs (30 atoms, 96 k-points, spin-polarised): from 18 s (bands at 10 k-points) to 35 s (bands at 72 k-points) on 16 vCPUs (AMD EPYC), summing to 2.8 min.", "Our DFT code, PBEsol+U DFPT permittivity and Born charges with their ground state (30 atoms, 8 k-points, spin-polarised): 1.8 min on 16 vCPUs (AMD EPYC).", "Our DFT code, PBEsol+U DFPT permittivity and Born charges with their ground state (30 atoms, 24 k-points, 160-point k-mesh for the field's response in a reduced basis, spin-polarised): 5.5 min on 32 vCPUs (Intel Xeon).", "Our DFT code, PBEsol+U relaxation (30 atoms, 24 k-points, spin-polarised, 6 steps): 13 s on 16 vCPUs (AMD EPYC).", "Our DFT code, PBEsol+U DFPT Γ-point phonons, permittivity and Born charges with their ground state (30 atoms, 24 k-points, 160-point k-mesh for the field's response in a reduced basis, spin-polarised): 14 min on 32 vCPUs (AMD EPYC).", "Together these used 44 vCPU-hours."]}}